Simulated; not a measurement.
{"series": "Loss of Me-amd from MCl3(Me-amd) as a radical, in the gas", "what_changes": "the central atom, M", "about": "These values are gathered from the members' own records, and the series may have further members that aren't given here. A pair of members is compared in the methods that have both. The methods disagree on it if two put it in opposite orders, each by more than any stated margin, and it's otherwise too close to tell if one is within that margin. Signs are counted likewise. A percentage is null where the mean size is within the margin. Agreement between methods doesn't show that they're right.", "quantities": [{"quantity": "the reaction's enthalpy at 298 K, in kJ/mol", "methods_and_checks": [{"for": ["TiCl3(Me-amd)", "ZrCl3(Me-amd)", "HfCl3(Me-amd)"], "about": "Single points, in Gaussian bases, on PBE0-D3(BJ) structures, with shared vibrational and spin–orbit terms. CCSD(T) is in a triple-zeta basis, with MP2's correction to quadruple zeta. A member may never have been made. The check that follows covers only the members that are marked as within it. On 30 measured transition metals' bond enthalpies (nearly all to F, Cl or methyl, and none of them to Zr or Hf), ωB97M-V is off by a mean of 18 kJ/mol (4.8%), and passes the marks that were set beforehand."}, {"for": ["SiCl3(Me-amd)", "GeCl3(Me-amd)"], "about": "Single points, in Gaussian bases, on PBE0-D3(BJ) structures, with shared vibrational and spin–orbit terms. CCSD(T) is in a triple-zeta basis, with MP2's correction to quadruple zeta. A member may never have been made. The check that follows covers only the members that are marked as within it. On 36 measured main-group bond enthalpies (nearly all to H, halogens or alkyls, and none of them to Ga or In), ωB97M-V is off by a mean of 10 kJ/mol (3.1%), and passes the marks that were set beforehand."}], "members": [{"member": "TiCl3(Me-amd)", "note": "ωB97M-V's reaction energy is 40 kJ/mol below CCSD(T)'s 375 (both electronic), so the main value is unsure. The DFT code warned of Me-amd in CCSD(T) (reference not lowest), so that method's value is less sure.", "ωB97M-V": 322.0, "PBE0-D3(BJ)": 332.1, "r²SCAN-D4": 348.9, "ωB97M(2)": 357.2, "CCSD(T)": 362.3}, {"member": "ZrCl3(Me-amd)", "note": "The DFT code warned of Me-amd in CCSD(T) (reference not lowest), so that method's value is less sure.", "ωB97M-V": 456.3, "PBE0-D3(BJ)": 446.6, "r²SCAN-D4": 437.8, "ωB97M(2)": 466.3, "CCSD(T)": 465.1}, {"member": "HfCl3(Me-amd)", "note": "The DFT code warned of Me-amd in CCSD(T) (reference not lowest), so that method's value is less sure.", "ωB97M-V": 491.6, "PBE0-D3(BJ)": 477.2, "r²SCAN-D4": 466.0, "ωB97M(2)": 503.3, "CCSD(T)": 500.3}, {"member": "SiCl3(Me-amd)", "note": "The DFT code warned of Me-amd in CCSD(T) (reference not lowest), so that method's value is less sure.", "ωB97M-V": 428.1, "PBE0-D3(BJ)": 406.7, "r²SCAN-D4": 386.0, "ωB97M(2)": 432.7, "CCSD(T)": 424.5}, {"member": "GeCl3(Me-amd)", "note": "The DFT code warned of Me-amd in CCSD(T) (reference not lowest), so that method's value is less sure.", "ωB97M-V": 318.0, "PBE0-D3(BJ)": 310.2, "r²SCAN-D4": 293.9, "ωB97M(2)": 336.2, "CCSD(T)": 331.9}], "agreement": {"margin": 4.0, "all methods": {"on_each_member's_sign": {"agree": 5, "disagree": 0}, "on_each_pair's_order": {"agree": 9, "disagree": 0, "too_close_to_tell": 1}}, "PBE0-D3(BJ) against ωB97M-V": {"on_each_member's_sign": {"agree": 5, "disagree": 0}, "on_each_pair's_order": {"agree": 9, "disagree": 0, "too_close_to_tell": 1}, "mean_difference": -8.64, "mean_absolute_difference_as_percent_of_the_mean_size": 3.1, "mean_absolute_difference_in_changes_between_members_as_percent_of_their_mean_size": 14.5}, "r²SCAN-D4 against ωB97M-V": {"on_each_member's_sign": {"agree": 5, "disagree": 0}, "on_each_pair's_order": {"agree": 9, "disagree": 0, "too_close_to_tell": 1}, "mean_difference": -16.7, "mean_absolute_difference_as_percent_of_the_mean_size": 6.8, "mean_absolute_difference_in_changes_between_members_as_percent_of_their_mean_size": 30.1}, "ωB97M(2) against ωB97M-V": {"on_each_member's_sign": {"agree": 5, "disagree": 0}, "on_each_pair's_order": {"agree": 9, "disagree": 0, "too_close_to_tell": 1}, "mean_difference": 15.9, "mean_absolute_difference_as_percent_of_the_mean_size": 4.0, "mean_absolute_difference_in_changes_between_members_as_percent_of_their_mean_size": 14.4}, "CCSD(T) against ωB97M-V": {"on_each_member's_sign": {"agree": 5, "disagree": 0}, "on_each_pair's_order": {"agree": 9, "disagree": 0, "too_close_to_tell": 1}, "mean_difference": 13.6, "mean_absolute_difference_as_percent_of_the_mean_size": 3.7, "mean_absolute_difference_in_changes_between_members_as_percent_of_their_mean_size": 19.3}}}]}